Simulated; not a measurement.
{"subject": "Diffusion of one Co adatom at a close-packed step of Cu(100)", "series": ["Adatoms at a close-packed step of Cu(100), in which the adatom changes", "Co adatoms at a close-packed step of metals' fcc (100) faces, in which the substrate's metal changes"], "substrate": "The cell has Cu₈₀ and one adatom, in 10.07 × 11.54 Å at 84°, and is 22.9 Å high. It was cut from the fcc crystal (a = 3.561 Å in r²SCAN+rVV10), with close-packed rows along x, and its lowest 40 atoms are held. The slab is the vicinal (9 1 1) face, whose straight steps have no kinks and lie only four or five rows apart. The clean slab was relaxed in each semilocal method, also from one random shake, which found nothing lower by over 0.02 eV. No other reconstruction was tried, whatever the real face does.", "method": {"r²SCAN+rVV10": "Plane-wave PAW in the DFT code, with a cutoff of 510 eV (the middle of a smooth one), 3 × 3 k-points centred on Γ, Gaussian smearing of 0.15 eV extrapolated to zero, and a dipole correction. Spin is collinear, with a free moment. Each site and saddle is converged to 0.03 eV/Å on DFT's own forces, and each saddle's DFT curvature along its path is negative or nearly zero, unless a doubt says otherwise. Forces had an SCF tolerance of 1e-6 eV an atom, which is looser than the default. Each energy had the default, and the program's search for lower electronic states.", "PBEsol": "Converged in the same way at its own lattice constant (+0.1%), with a cutoff of 420 eV. Its points began at r²SCAN+rVV10's, and it had no search of its own for other sites or paths.", "RPBE": "Converged in the same way at its own lattice constant (+3.2%), with a cutoff of 420 eV. Its points began at r²SCAN+rVV10's, and it had no search of its own for other sites or paths.", "search": "The learned potential PET-OMat-S v1.0.0, corrected to this case's 26 r²SCAN+rVV10 points, proposed the structures. From 19 unlike places it found 4 sites and traced 6 paths between sites, and 1 exchange with one surface atom, of which DFT followed the lowest if it came within about 0.6 eV of the hops. Every energy here is DFT's, but which sites a saddle joins, and the stability of each point in other directions, rest on that corrected potential.", "left_out": "The energies have no zero-point or thermal part, and no spin–orbit coupling. The cell is neutral, and the surface has no defects but those named."}, "known_errors": ["Against 5 measured barriers along steps, r²SCAN+rVV10's median error is 35% (0.27 eV), and against 10 measured Ehrlich–Schwoebel barriers it is 0.15 eV (120% of their mean size), with 0.68 eV the worst. PBEsol's are 39% and 136%, and RPBE's 30% and 98%. Always guessing the median measured value would err by 18% and 0.05 eV (44%), so both miss our marks. It was noticed afterwards that one measured descent probably counts from a trap at the step's brink. Counted so, r²SCAN+rVV10's median error falls to 0.10 eV (85%), which still misses. Real steps have kinks, at which descent can be easier. On flat faces, mostly of metals, r²SCAN+rVV10's barriers have a median error of 26% against 87 measurements, which misses our mark of 20%.", "Against 26 measured adsorption energies of metal atoms, nearly all on metals, r²SCAN+rVV10's median error is 26% (0.53 eV; always guessing the measured median gives 15%), and it binds too strongly in 21. That misses our mark of 10%.", "A harder search from other starts, begun on another potential, was made for 7 random cases of this sort (1 slower one had not ended, and may do worse). It changed none of 27 barriers by over 0.03 eV, and 1 more had a value in only one of the searches. Rearranged structures are only met by chance, and it met one over 0.1 eV below the usual search's lowest in none of those cases.", "In 4 random cases at steps, one more layer with a finer k-mesh and more vacuum changed barriers by a mean of 0.02 eV (4% of their mean size) and at most 0.05 eV, and adsorption energies by a mean of 0.01 eV (1% or less of their mean size) and at most 0.01 eV. It changed one case's Ehrlich–Schwoebel barriers by more, from +0.09 to -0.06 eV by a hop, and from -0.07 to -0.16 by exchange. Wider terraces weren't tried. "], "meanings": "An adsorption energy is from the clean slab and the free atom, and is negative where the atom binds. The terrace's hop runs along the step, between the first and second rows behind the edge's own. A barrier for descending counts from the lowest site at the brink, or from the terrace's if the brink has none. An Ehrlich–Schwoebel barrier is the descent's saddle less that of the terrace's hop. In an exchange the adatom takes the place of an atom of the edge, and pushes it out to the step's foot. Exchange on the terrace and along the foot isn't covered, though on some (100) faces it is the terrace's easier move.", "energies_eV": {"barrier for hopping on the terrace": {"r²SCAN+rVV10": 0.63, "PBEsol": 0.763, "RPBE": 0.574}, "barrier for hopping along the step's foot": {"r²SCAN+rVV10": 0.385, "PBEsol": 0.45, "RPBE": 0.349}, "barrier for descending by a hop": {"r²SCAN+rVV10": 0.998, "PBEsol": 1.174, "RPBE": 0.85}, "Ehrlich–Schwoebel barrier, by a hop": {"r²SCAN+rVV10": 0.454, "PBEsol": 0.479, "RPBE": 0.331}, "barrier for descending by exchange": {"r²SCAN+rVV10": 0.581, "PBEsol": 0.5, "RPBE": 0.462}, "Ehrlich–Schwoebel barrier, by exchange": {"r²SCAN+rVV10": 0.037, "PBEsol": -0.195, "RPBE": -0.057}, "energy at the step's foot, from the terrace": {"r²SCAN+rVV10": -0.521, "PBEsol": -0.525, "RPBE": -0.41}, "adsorption energy at the step's foot": {"r²SCAN+rVV10": -3.929, "PBEsol": -4.226, "RPBE": -3.034}}, "agreement_between_methods": ["The barrier for hopping along the step's foot spans 0.101 eV among these 3 methods, or 26% of their mean size.", "They disagree on the sign of the Ehrlich–Schwoebel barrier, by exchange.", "The adsorption energy at the step's foot spans 1.192 eV among these 3 methods, or 32% of their mean size.", "Of descent by a hop and descent by exchange, descent by exchange is lower in r²SCAN+rVV10, PBEsol and RPBE."], "rates_per_second": {"about": "At 25, 100, 250 and 400 °C, for crossing one copy of that saddle from the site that its barrier counts from, by transition-state theory with no tunnelling or recrossing. Every method takes r²SCAN+rVV10's prefactors, which treat the adatom alone, on a held slab, as a quantum harmonic oscillator. The prefactors haven't been checked against measurements, and an error of 0.1 eV in a barrier changes a rate 49-fold at 25 °C and 5.6-fold at 400 °C.", "hopping on the terrace": {"prefactor": "3.8e12, 3.7e12, 3.7e12, 3.7e12 (from vibrations of 4.0, 4.0 and 5.3 THz at the site, and 3.8 and 5.9 THz across the saddle)", "r²SCAN+rVV10": "8.4e1, 1.2e4, 3.2e6, 7.1e7", "PBEsol": "4.8e-1, 1.9e2, 1.7e5, 7.2e6", "RPBE": "7.4e2, 6.6e4, 1.1e7, 1.9e8", "fastest_over_slowest": "1.6e3, 3.6e2, 66, 26"}, "hopping along the step's foot": {"prefactor": "4.0e12, 4.0e12, 4.0e12, 3.9e12 (from vibrations of 3.7, 4.6 and 5.6 THz at the site, and 3.9 and 6.1 THz across the saddle)", "r²SCAN+rVV10": "1.2e6, 2.5e7, 7.7e8, 5.2e9", "PBEsol": "9.9e4, 3.3e6, 1.8e8, 1.7e9", "RPBE": "5.0e6, 7.7e7, 1.7e9, 9.6e9", "fastest_over_slowest": "51, 23, 9.4, 5.7"}, "descending by a hop": {"prefactor": "4.3e12, 4.2e12, 4.2e12, 4.2e12 (from vibrations of 4.0, 4.0 and 5.3 THz at the site, and 3.6 and 5.6 THz across the saddle)", "r²SCAN+rVV10": "5.8e-5, 1.4e-1, 1.0e3, 1.4e5", "PBEsol": "6.1e-8, 5.9e-4, 2.1e1, 6.8e3", "RPBE": "1.8e-2, 1.4e1, 2.7e4, 1.8e6", "fastest_over_slowest": "3.0e5, 2.4e4, 1.3e3, 2.7e2"}, "descending by exchange": {"prefactor": "3.8e12, 3.7e12, 3.7e12, 3.7e12 (assumed to be that for hopping on the terrace, so these rates may be tenfold off or more)", "r²SCAN+rVV10": "5.7e2, 5.3e4, 9.4e6, 1.7e8", "PBEsol": "1.3e4, 6.6e5, 5.7e7, 6.7e8", "RPBE": "5.8e4, 2.2e6, 1.3e8, 1.3e9", "fastest_over_slowest": "1.0e2, 40, 14, 7.8"}}, "sites_and_saddles_in_r²SCAN+rVV10": {"terrace site": {"nearest_neighbours_A": "3 Cu at 2.40, 1 Cu at 2.41", "distance_beyond_the_edge's_row_A": -3.74, "height_over_the_edge's_row_A": 1.67, "most_displaced_atom_of_the_slab": "Cu, by 0.05 Å", "adatom's_Bader_charge_e": 0.15, "adatom's_Hirshfeld_moment_muB": 2.13, "cell's_moment_muB": 2.09, "change_in_the_work_function_eV": -0.21, "atoms_around_the_adatom_A": "Co 0.00 0.00 0.00; Cu 1.27 -1.01 -1.76; Cu 1.27 1.50 -1.38; Cu -1.29 -1.01 -1.76; Cu -1.29 1.50 -1.37; Cu -0.01 0.53 -3.31; Cu -0.01 -1.96 -3.69; Cu 2.50 0.53 -3.31; Cu -2.53 0.53 -3.31"}, "saddle on the terrace": {"energy_over_the_terrace_site_eV": 0.63, "nearest_neighbours_A": "2 Cu at 2.30", "distance_beyond_the_edge's_row_A": -3.73, "height_over_the_edge's_row_A": 1.88, "most_displaced_atom_of_the_slab": "Cu, by 0.09 Å", "adatom's_Bader_charge_e": 0.16, "adatom's_Hirshfeld_moment_muB": 2.17, "cell's_moment_muB": 2.14, "change_in_the_work_function_eV": -0.3, "adatom's_rough_share_of_the_motion_along_the_path": 0.94, "atoms_around_the_adatom_A": "Co 0.00 0.00 0.00; Cu 0.00 -1.00 -2.07; Cu 0.00 1.58 -1.68; Cu 2.48 1.49 -1.56; Cu -2.48 1.49 -1.56; Cu -2.48 -0.96 -1.94; Cu 2.48 -0.96 -1.94; Cu 1.27 0.56 -3.55; Cu -1.27 0.56 -3.55; Cu 0.00 -3.44 -2.37; Cu 0.00 4.00 -1.28"}, "site at the brink": {"energy_over_the_terrace_site_eV": 0.086, "nearest_neighbours_A": "2 Cu at 2.39, 2 Cu at 2.42", "distance_beyond_the_edge's_row_A": -1.25, "height_over_the_edge's_row_A": 1.63, "most_displaced_atom_of_the_slab": "Cu, by 0.05 Å", "adatom's_Bader_charge_e": 0.14, "adatom's_Hirshfeld_moment_muB": 2.12, "cell's_moment_muB": 2.15, "change_in_the_work_function_eV": -0.24, "atoms_around_the_adatom_A": "Co 0.00 0.00 0.00; Cu -1.29 -1.01 -1.74; Cu 1.29 -1.01 -1.74; Cu 1.28 1.50 -1.39; Cu -1.28 1.50 -1.39; Cu 0.00 0.55 -3.28; Cu 0.00 -1.94 -3.66; Cu 2.52 0.55 -3.28; Cu -2.52 0.55 -3.28; Cu 0.00 3.08 -2.82"}, "saddle of the descent by a hop": {"energy_over_the_terrace_site_eV": 1.084, "nearest_neighbours_A": "2 Cu at 2.32", "distance_beyond_the_edge's_row_A": 0.62, "height_over_the_edge's_row_A": 1.81, "most_displaced_atom_of_the_slab": "Cu, by 0.04 Å", "adatom's_Bader_charge_e": 0.14, "adatom's_Hirshfeld_moment_muB": 2.21, "cell's_moment_muB": 2.21, "change_in_the_work_function_eV": -0.36, "adatom's_rough_share_of_the_motion_along_the_path": 0.97, "atoms_around_the_adatom_A": "Co 0.00 0.00 0.00; Cu -1.30 -0.33 -1.89; Cu 1.30 -0.33 -1.90; Cu 0.00 1.27 -3.26; Cu 1.26 -2.80 -2.21; Cu -1.26 -2.80 -2.21; Cu 0.00 -1.27 -3.76"}, "saddle of the descent by exchange": {"energy_over_the_terrace_site_eV": 0.667, "nearest_neighbours_A": "1 Cu at 2.29, 1 Cu at 2.32, 1 Cu at 2.37, 1 Cu at 2.53, 1 Cu at 2.71", "distance_beyond_the_edge's_row_A": -0.9, "height_over_the_edge's_row_A": 1.09, "most_displaced_atom_of_the_slab": "Cu, by 1.11 Å, with its neighbours 1 Co at 2.32, 1 Cu at 2.32, 1 Cu at 2.35, 1 Cu at 2.58 Å", "adatom's_Bader_charge_e": 0.16, "adatom's_Hirshfeld_moment_muB": 2.06, "cell's_moment_muB": 2.07, "change_in_the_work_function_eV": -0.11, "adatom's_rough_share_of_the_motion_along_the_path": 0.46, "atoms_around_the_adatom_A": "Co 0.00 0.00 0.00; Cu -0.85 -1.67 -1.31; Cu -0.78 2.11 -0.57; Cu 1.84 1.18 -0.91; Cu 1.73 -1.39 -1.20; Cu 0.47 0.12 -2.66; Cu -1.97 0.11 -2.75; Cu -3.13 1.12 -0.90; Cu 0.57 2.64 -2.42; Cu -3.29 -1.39 -1.26; Cu 0.51 -2.38 -3.18; Cu 3.03 0.13 -2.77; Cu -2.02 2.67 -2.45"}, "site at the step's foot": {"energy_over_the_terrace_site_eV": -0.521, "nearest_neighbours_A": "2 Cu at 2.39, 1 Cu at 2.46, 1 Cu at 2.47, 1 Cu at 2.50", "distance_beyond_the_edge's_row_A": 2.5, "height_over_the_edge's_row_A": -0.03, "most_displaced_atom_of_the_slab": "Cu, by 0.06 Å", "adatom's_Bader_charge_e": 0.18, "adatom's_Hirshfeld_moment_muB": 2.08, "cell's_moment_muB": 2.06, "change_in_the_work_function_eV": -0.12, "atoms_around_the_adatom_A": "Co 0.00 0.00 0.00; Cu -1.30 -0.91 -1.79; Cu 1.29 -0.91 -1.79; Cu 1.27 1.58 -1.40; Cu -1.27 1.59 -1.40; Cu 0.00 -2.48 -0.33; Cu 0.00 0.59 -3.36; Cu -2.51 -2.46 -0.34; Cu 2.51 -2.47 -0.34"}, "saddle along the step's foot": {"energy_over_the_terrace_site_eV": -0.136, "nearest_neighbours_A": "1 Cu at 2.29, 1 Cu at 2.47, 1 Cu at 2.54, 1 Cu at 2.55", "distance_beyond_the_edge's_row_A": 2.27, "height_over_the_edge's_row_A": 0.25, "most_displaced_atom_of_the_slab": "Cu, by 0.19 Å", "adatom's_Bader_charge_e": 0.2, "adatom's_Hirshfeld_moment_muB": 2.11, "cell's_moment_muB": 2.07, "change_in_the_work_function_eV": -0.16, "adatom's_rough_share_of_the_motion_along_the_path": 0.88, "atoms_around_the_adatom_A": "Co 0.00 0.00 0.00; Cu 0.00 -0.68 -2.18; Cu 0.00 1.82 -1.66; Cu 1.24 -2.15 -0.56; Cu -1.24 -2.15 -0.57; Cu 2.51 -0.59 -1.97; Cu -2.52 -0.59 -1.97; Cu -2.50 1.86 -1.65; Cu 2.50 1.86 -1.65; Cu -1.27 0.87 -3.62; Cu 1.27 0.87 -3.62; Cu 0.00 -3.16 -2.46"}}, "clean_surface": {"work_function_eV": {"r²SCAN+rVV10": 4.56, "PBEsol": 4.6, "RPBE": 4.28}}, "free_atom": {"moment_muB": {"r²SCAN+rVV10": 3.0, "PBEsol": 3.0, "RPBE": 3.0}}, "run_times": ["r²SCAN+rVV10 relaxation of a bulk metal in the DFT code (1 atoms): 8 s on 8 vCPUs (AMD EPYC).", "r²SCAN+rVV10 relaxation of a clean slab (80 atoms): 394 s on 16 vCPUs (AMD EPYC).", "search for sites and paths on the learned potential PET-OMat-S v1.0.0 (81 atoms): 162 s on 8 vCPUs (AMD EPYC).", "r²SCAN+rVV10 single points that steer the search in the DFT code, 5 runs (81 atoms): 379 to 583 s each on 16 vCPUs (AMD EPYC).", "search for sites and paths on the learned potential PET-OMat-S v1.0.0, corrected to the DFT points so far, 4 runs (81 atoms): 90 to 280 s each on 8 vCPUs (AMD EPYC, Intel Xeon).", "r²SCAN+rVV10 points that settle a minimum, and its search for lower states, in the DFT code, 3 runs (81 atoms): 613 to 686 s each on 16 vCPUs (AMD EPYC).", "r²SCAN+rVV10 points that settle a saddle, and its search for lower states, in the DFT code, 4 runs (81 atoms): 970 to 1,256 s each on 16 vCPUs (AMD EPYC).", "r²SCAN+rVV10 single point of a clean slab, with the search for lower states, in the DFT code (80 atoms): 493 s on 16 vCPUs (AMD EPYC).", "r²SCAN+rVV10 states of a free atom in the DFT code (1 atoms): 152 s on 8 vCPUs (AMD EPYC).", "r²SCAN+rVV10 single points for the adatom's vibrations in the DFT code, 6 runs (81 atoms): 903 to 1,825 s each on 16 vCPUs (AMD EPYC).", "PBEsol relaxation of a bulk metal in the DFT code (1 atoms): 7 s on 8 vCPUs (AMD EPYC).", "PBEsol relaxation of a clean slab, 2 runs (80 atoms): 33 to 232 s each on 16 vCPUs (AMD EPYC).", "PBEsol single point of a clean slab, with the search for lower states, in the DFT code (80 atoms): 256 s on 16 vCPUs (AMD EPYC).", "PBEsol states of a free atom in the DFT code (1 atoms): 26 s on 8 vCPUs (AMD EPYC).", "PBEsol points that settle a minimum, and its search for lower states, in the DFT code, 3 runs (81 atoms): 257 to 361 s each on 16 vCPUs (AMD EPYC).", "PBEsol points that settle a saddle, and its search for lower states, in the DFT code, 4 runs (81 atoms): 381 to 798 s each on 16 vCPUs (AMD EPYC).", "RPBE relaxation of a bulk metal in the DFT code (1 atoms): 6 s on 8 vCPUs (AMD EPYC).", "RPBE relaxation of a clean slab, 2 runs (80 atoms): 34 to 230 s each on 16 vCPUs (AMD EPYC).", "RPBE single point of a clean slab, with the search for lower states, in the DFT code (80 atoms): 323 s on 16 vCPUs (AMD EPYC).", "RPBE states of a free atom in the DFT code (1 atoms): 30 s on 8 vCPUs (AMD EPYC).", "RPBE points that settle a minimum, and its search for lower states, in the DFT code, 3 runs (81 atoms): 370 to 536 s each on 16 vCPUs (AMD EPYC).", "RPBE points that settle a saddle, and its search for lower states, in the DFT code, 4 runs (81 atoms): 474 to 1,336 s each on 16 vCPUs (AMD EPYC)."]}